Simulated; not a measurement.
{"formula": "ScRu", "space_group": "Pm-3m", "property": "relaxed structure and ground state", "method": {"name": "rVV10", "program": "VASP 6.6.1", "in_general": "The crystal is relaxed with density functional theory in VASP, a plane-wave PAW code, using rVV10, a nonlocal van der Waals functional, with spin. DFT starts from a learned potential's guess (PET-MAD or PET-OMat) where that lies near the starting structure, and from the starting structure too where the guess goes far. A few collinear magnetic orders are tried wherever a moment survives, and the relaxation keeps the starting symmetry unless such an order lowers it. All this is at 0 K, for perfectly ordered crystals, without zero-point energy, spin–orbit coupling or a Hubbard U. VASP gives the energies, forces and stresses, and our own optimiser moves the atoms and the cell, with the stress corrected for the finite cutoff."}, "values": {"volume_Å3_per_atom": 16.82, "density_g_per_cm3": 7.21, "formation_energy_eV_per_atom": -0.554, "band_gap_eV": 0.0, "magnetic_order": "none"}, "structure": {"cell": {"a": 3.228}, "sites": [["Sc", "1a", 0, 0, 0], ["Ru", "1b", 0.5, 0.5, 0.5]], "relaxed_in": "rVV10", "starting_structure": "a measured one from the Crystallography Open Database", "before_relaxation": {"space_group": "Pm-3m", "cell": {"a": 3.203}, "sites": [["Sc", "1a", 0, 0, 0], ["Ru", "1b", 0.5, 0.5, 0.5]]}}, "measured": ["Measured at an unlisted temperature: a = 3.203 Å (Transactions of the Metallurgical Society of AIME 224, 1082, 1962; COD 1523180). The relaxed volume is 2.4% larger."], "notes_on_the_results": {"notes": ["Relaxed ScRu: space group Pm-3m, 2 atoms in the primitive cell, 16.82 Å³ per atom, 7.21 g/cm³", "Neighbours: Sc has 8 Ru at 2.80 Å and 6 Sc at 3.23 Å. Ru has 8 Sc at 2.80 Å and 6 Ru at 3.23 Å.", "Formation energy: −0.554 eV per atom, from hcp Sc (space group P6_3/mmc) and hcp Ru (space group P6_3/mmc).", "Magnetism: no moments. No lower state came from starting with parallel or opposed spins.", "Band gap (rVV10): none, so it is a metal. The density of states at the Fermi level, averaged over about 0.1 eV, is 0.97 per eV per atom."]}, "run_times": {"this_calculation": ["VASP, rVV10 single point, 9 runs (light settings): from 8 s (2 atoms, 128 k-points, spin-polarised) to 78 s (4 atoms, 686 k-points, spin-polarised) on 16 vCPUs, summing to 4.8 min.", "The learned potential PET-OMat, finite-difference Hessian to precondition DFT's relaxation, 2 runs (2 atoms): 11 s each on 4 vCPUs (AMD EPYC).", "VASP, rVV10 relaxation, 2 runs (2 atoms, 3 steps): 21 s (1,372 k-points) and 71 s (3,456 k-points) on 16 vCPUs.", "VASP, rVV10 single point with band energies (2 atoms, 1,372 k-points, bands at 140 k-points): 24 s on 16 vCPUs (Intel Xeon).", "Together these used 1.8 vCPU-hours."]}}